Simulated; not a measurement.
{"formula": "Sn3(P2O7)2", "space_group": "P2_1/c", "property": "Bader charges", "method": {"name": "r²SCAN, with Bader's analysis of the density", "program": "our DFT code", "known_error": "In our tests on over 100 crystals, our DFT code's and VASP's mean charges of an element differed by 0.01 e in the median, and by about 0.3 e at most, in perchlorates, where our DFT code's match a calculation with all the electrons."}, "notes": ["Sites are numbered by element in the order of the structure's list, and are given only where an element's atoms differ by 0.05 e or more.", "A Bader charge is not an oxidation state: in a salt it's usually smaller, and in an alloy it also counts how the atoms share the space.", "Our own script averages the atoms' charges, and gives any maximum of the density on a bond between two like atoms of a non-metal or metalloid to those atoms.", "The values leave out spin–orbit coupling.", "The remaining notes are on the crystal's structure and ground state.", "The gap in r²SCAN is typically 20 to 30% too narrow, by our tests."], "caution": "The crystal's structure or ground state is in some doubt; see the notes after the results.", "structure": {"cell": {"a": 9.184, "b": 8.866, "c": 7.805, "beta": 106.97}, "sites": [["Sn", "2a", 0, 0, 0], ["Sn", "4e", 0.3034, 0.0704, 0.7062], ["P", "4e", 0.1385, 0.6836, 0.8716], ["P", "4e", 0.3341, 0.4701, 0.7855], ["O", "4e", -0.0038, 0.1385, 0.7895], ["O", "4e", 0.1369, 0.6469, 0.4034], ["O", "4e", 0.1489, 0.5944, 1.039], ["O", "4e", 0.1939, 0.0989, 0.1462], ["O", "4e", 0.289, 0.6445, 0.8127], ["O", "4e", 0.3619, 0.1116, 0.4621], ["O", "4e", 0.5318, -0.0291, 0.7878]], "relaxed_in": "r²SCAN", "starting_structure": "a calculated one from the Materials Project"}, "values": {"mean_charges_e": {"Sn": 1.96, "P": 3.87, "O": -1.53}, "charges_of_unlike_sites_e": {"Sn1": 2.73, "Sn2": 1.58, "O1": -1.5, "O2": -1.51, "O3": -1.53, "O4": -1.5, "O5": -1.6, "O6": -1.53, "O7": -1.53}, "mean_basin_volumes_Å3": {"Sn": 19.4, "P": 2.8, "O": 16.3}}, "ground_state": {"method": "r²SCAN", "program": "our DFT code", "energy_above_hull_meV_per_atom": 34, "magnetic_order": "none"}, "notes_on_the_results": {"notes": ["The remaining notes are on the crystal's structure and ground state.", "The crystal's relaxation moved far from the starting structure."]}, "run_times": {"this_property": ["Our DFT code, r²SCAN single point with Bader charges (42 atoms, 72 k-points): 24 s on 16 vCPUs (AMD EPYC)."]}}